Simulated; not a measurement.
{"formula": "Pb5Ge3O11", "space_group": "P3", "property": "effective masses", "method": {"name": "r²SCAN without spin–orbit coupling or phonons, as the bare bands' conductivity masses, averaged over each edge's carriers at 300 K", "program": "The DFT code and BoltzTraP2 26.3.1"}, "notes": ["A carrier's mass is the harmonic mean over directions.", "The distance to the next band is the least at one k-point, among the states within 0.1 eV of the edge.", "A density-of-states mass gives the effective density of states at 300 K, and can lie under the conductivity mass where a band isn't parabolic.", "Spin–orbit coupling on its heavy atoms can change the masses markedly.", "Values are capped at 50 mₑ. A heavier mass is only rough, and the interpolation's noise can make it far too light.", "The remaining notes are on the crystal's structure and ground state.", "The gap in r²SCAN is typically 20 to 30% too narrow, by our tests.", "With spin–orbit coupling a gap in r²SCAN is usually too narrow, so it needn't be nearer the real one than the gap without."], "caution": "Some of these results are doubtful; see the notes after them.", "values": {"electron_mass_mₑ": 5.9, "electron_masses_by_direction_mₑ": {"in the ab plane": 4.5, "along c": 15}, "electron_density_of_states_mass_mₑ": 6.7, "effective_density_of_conduction_states_at_300_K_per_cm3": 4.4e+20, "conduction_bottom_at": "L", "distance_to_the_next_conduction_band_eV": 0.2, "hole_mass_mₑ": 18, "hole_masses_by_direction_mₑ": {"in the ab plane": 13, "along c": "over 50"}, "hole_density_of_states_mass_mₑ": 6.6, "effective_density_of_valence_states_at_300_K_per_cm3": 4.3e+20, "valence_top_at": "A", "distance_to_the_next_valence_band_eV": 0.5}, "structure": {"cell": {"a": 10.283, "c": 10.727}, "sites": [["Pb", "1a", 0, 0, 0], ["Pb", "1a", 0, 0, 0.3275], ["Pb", "1a", 0, 0, 0.6495], ["Pb", "1b", "1/3", "2/3", 0.3256], ["Pb", "1b", "1/3", "2/3", 0.6676], ["Pb", "1b", "1/3", "2/3", 0.9912], ["Pb", "3d", 0.3965, 0.0599, 0.5103], ["Pb", "3d", 0.408, 0.0804, 0.1437], ["Pb", "3d", 0.4119, 0.3394, 0.8488], ["Ge", "3d", 0.0556, 0.7165, 0.1695], ["Ge", "3d", 0.0529, 0.3274, 0.8325], ["Ge", "3d", 0.0645, 0.7091, 0.4728], ["O", "3d", 0.023, 0.6235, 0.3193], ["O", "3d", 0.0837, 0.8319, 0.8683], ["O", "3d", 0.1522, 0.5252, 0.8315], ["O", "3d", 0.1678, 0.4183, 0.1575], ["O", "3d", 0.1684, 0.1649, 0.4898], ["O", "3d", 0.1922, 0.1441, 0.1606], ["O", "3d", 0.1948, 0.4587, 0.4748], ["O", "3d", 0.2872, 0.0376, 0.6911], ["O", "3d", 0.3559, 0.094, 0.943], ["O", "3d", 0.4296, 0.4208, 0.0603], ["O", "3d", 0.4339, 0.4288, 0.5833]], "relaxed_in": "r²SCAN", "starting_structure": "a measured one from the Crystallography Open Database"}, "ground_state": {"method": "r²SCAN", "program": "dft", "energy_above_hull_meV_per_atom": 0, "magnetic_order": "none"}, "notes_on_the_results": {"notes": ["Holes, whose edge lies at A: 12.9 mₑ in the ab plane and 120 along c, with a harmonic mean of 18.4. Their density-of-states mass, with all bands and valleys, is 6.63 mₑ. At the edge's own wavevector, the next band lies 0.60 eV lower. Among the states within 0.1 eV of the edge, that vertical distance falls to about 0.50 eV.", "The remaining notes are on the crystal's structure and ground state.", "The ground state's band edges weren't searched for again with spin–orbit coupling, so its gap with that may be too wide."], "on_the_method": {"known_error": "We have no test on bands as narrow as its electrons' and holes', whose masses depend strongly on the functional, and whose real carriers often hop as small polarons."}}, "run_times": {"this_property": ["r²SCAN single point with band energies, 4 runs (57 atoms, 12 k-points): from 22 s (bands at 14 k-points) to 13 min (bands at 320 k-points) on 16 vCPUs, summing to 32 min.", "BoltzTraP2, band interpolation and Boltzmann transport (57 atoms, 4 bands, 80 irreducible k-points): 2 s on 4 vCPUs (Intel Xeon).", "Together these used 8.5 vCPU-hours."]}}